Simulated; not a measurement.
{"series": "on bare Si(100), with buckled dimers (p(2×2)): GaL₃ dissociates at its bond to L", "what_changes": "the ligand L", "about": "These values are gathered from the members' own records, and the series may have further members that aren't given here. A pair of members is compared in the methods that have both. The methods disagree on it if two put it in opposite orders, each by more than any stated margin, and it's otherwise too close to tell if one is within that margin. Signs are counted likewise. A percentage is null where the mean size is within the margin. Agreement between methods doesn't show that they're right.", "quantities": [{"quantity": "the adsorption energy, in eV", "methods_and_checks": ["Plane-wave PAW DFT on slabs in VASP 6.6.1, with no zero-point terms. A learned potential proposed the structures, r²SCAN+rVV10 converged them, and any other method is a single point on those. This sort of step missed our check against measurements. Against 2 measured activation energies of water's and methanol's sticking on Si(001), with zero-point terms added, r²SCAN+rVV10 was off by 0.45 eV on average (123% of their mean size), and too low in each. On the same structures the error was 0.27 eV (74%) in HSE06-D3(BJ), 0.33 eV (92%) in rev-vdW-DF2, 0.15 eV (40%) in RPBE. An apparent activation energy of sticking is only a rough measure of the saddle's energy from the gas. No precursor was checked. These checks, and any counts of repeated searches, are from calculations in our DFT code, another code. On our DFT code's structures for 81 cases, VASP's barriers and energies differed from that code's by a mean 0.016 eV in r²SCAN+rVV10 (1.4% of their mean size), by 0.009 eV or less in HSE06-D3(BJ) and RPBE (under 1%), and by 0.031 eV in rev-vdW-DF2 (3%). In the 38 quickest of 64 cases that were repeated whole, r²SCAN+rVV10's values differed by a median 0.013 eV (1%). But three of those searches ended with another path or site, and had values up to fourfold, or 1.5 eV, apart. RPBE has no dispersion term, so can put a state that dispersion binds, as it does a large adsorbed molecule, far too high. The methods' agreement is therefore also counted without it."], "members": [{"member": "Et", "r²SCAN+rVV10": -1.35, "HSE06-D3(BJ)": -1.4, "rev-vdW-DF2": -1.29, "RPBE": 0.04}, {"member": "Me", "r²SCAN+rVV10": -0.55, "HSE06-D3(BJ)": -0.56, "rev-vdW-DF2": -0.53, "RPBE": 0.22}], "agreement": {"margin": 0.03, "all methods but RPBE": {"on_each_member's_sign": {"agree": 2, "disagree": 0}, "on_each_pair's_order": {"agree": 1, "disagree": 0}}, "all methods": {"on_each_member's_sign": {"agree": 0, "disagree": 2}, "on_each_pair's_order": {"agree": 1, "disagree": 0}}, "HSE06-D3(BJ) against r²SCAN+rVV10": {"on_each_member's_sign": {"agree": 2, "disagree": 0}, "on_each_pair's_order": {"agree": 1, "disagree": 0}, "mean_difference": -0.03, "mean_absolute_difference_as_percent_of_the_mean_size": 3.2, "mean_absolute_difference_in_changes_between_members_as_percent_of_their_mean_size": 5.0}, "rev-vdW-DF2 against r²SCAN+rVV10": {"on_each_member's_sign": {"agree": 2, "disagree": 0}, "on_each_pair's_order": {"agree": 1, "disagree": 0}, "mean_difference": 0.04, "mean_absolute_difference_as_percent_of_the_mean_size": 4.2, "mean_absolute_difference_in_changes_between_members_as_percent_of_their_mean_size": 5.0}, "RPBE against r²SCAN+rVV10": {"on_each_member's_sign": {"agree": 0, "disagree": 2}, "on_each_pair's_order": {"agree": 1, "disagree": 0}, "mean_difference": 1.08, "mean_absolute_difference_as_percent_of_the_mean_size": 113.7, "mean_absolute_difference_in_changes_between_members_as_percent_of_their_mean_size": 77.5}}}, {"quantity": "the reaction energy, in eV", "methods_and_checks": ["Plane-wave PAW DFT on slabs in VASP 6.6.1, with no zero-point terms. A learned potential proposed the structures, r²SCAN+rVV10 converged them, and any other method is a single point on those. This sort of step missed our check against measurements. Against 2 measured activation energies of water's and methanol's sticking on Si(001), with zero-point terms added, r²SCAN+rVV10 was off by 0.45 eV on average (123% of their mean size), and too low in each. On the same structures the error was 0.27 eV (74%) in HSE06-D3(BJ), 0.33 eV (92%) in rev-vdW-DF2, 0.15 eV (40%) in RPBE. An apparent activation energy of sticking is only a rough measure of the saddle's energy from the gas. No precursor was checked. These checks, and any counts of repeated searches, are from calculations in our DFT code, another code. On our DFT code's structures for 81 cases, VASP's barriers and energies differed from that code's by a mean 0.016 eV in r²SCAN+rVV10 (1.4% of their mean size), by 0.009 eV or less in HSE06-D3(BJ) and RPBE (under 1%), and by 0.031 eV in rev-vdW-DF2 (3%). In the 38 quickest of 64 cases that were repeated whole, r²SCAN+rVV10's values differed by a median 0.013 eV (1%). But three of those searches ended with another path or site, and had values up to fourfold, or 1.5 eV, apart. RPBE has no dispersion term, so can put a state that dispersion binds, as it does a large adsorbed molecule, far too high. The methods' agreement is therefore also counted without it."], "members": [{"member": "Et", "note": "In RPBE another of its products lies lower.", "r²SCAN+rVV10": -3.34, "HSE06-D3(BJ)": -3.37, "rev-vdW-DF2": -3.12, "RPBE": -1.71}, {"member": "Me", "r²SCAN+rVV10": -2.95, "HSE06-D3(BJ)": -3.04, "rev-vdW-DF2": -2.72, "RPBE": -1.9}], "agreement": {"margin": 0.03, "all methods but RPBE": {"on_each_member's_sign": {"agree": 2, "disagree": 0}, "on_each_pair's_order": {"agree": 1, "disagree": 0}}, "all methods": {"on_each_member's_sign": {"agree": 2, "disagree": 0}, "on_each_pair's_order": {"agree": 0, "disagree": 1}}, "HSE06-D3(BJ) against r²SCAN+rVV10": {"on_each_member's_sign": {"agree": 2, "disagree": 0}, "on_each_pair's_order": {"agree": 1, "disagree": 0}, "mean_difference": -0.06, "mean_absolute_difference_as_percent_of_the_mean_size": 1.9, "mean_absolute_difference_in_changes_between_members_as_percent_of_their_mean_size": 15.4}, "rev-vdW-DF2 against r²SCAN+rVV10": {"on_each_member's_sign": {"agree": 2, "disagree": 0}, "on_each_pair's_order": {"agree": 1, "disagree": 0}, "mean_difference": 0.225, "mean_absolute_difference_as_percent_of_the_mean_size": 7.2, "mean_absolute_difference_in_changes_between_members_as_percent_of_their_mean_size": 2.6}, "RPBE against r²SCAN+rVV10": {"on_each_member's_sign": {"agree": 2, "disagree": 0}, "on_each_pair's_order": {"agree": 0, "disagree": 1}, "mean_difference": 1.34, "mean_absolute_difference_as_percent_of_the_mean_size": 42.6, "mean_absolute_difference_in_changes_between_members_as_percent_of_their_mean_size": 148.7}}}]}